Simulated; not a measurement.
{"formula": "Y(NO3)3", "space_group": "P2_1/c", "property": "effective masses", "method": {"name": "r²SCAN+rVV10 without spin–orbit coupling or phonons, as the bare bands' conductivity masses, averaged over each edge's carriers at 300 K", "program": "The DFT code and BoltzTraP2 26.3.1"}, "notes": ["The layers lie in the bc plane.", "A carrier's mass is the harmonic mean over directions.", "The distance to the next band is the least at one k-point, among the states within 0.1 eV of the edge.", "A density-of-states mass gives the effective density of states at 300 K, and can lie under the conductivity mass where a band isn't parabolic.", "The remaining notes are on the crystal's structure and ground state.", "The gap in r²SCAN+rVV10 is typically 20 to 30% too narrow, by our tests."], "caution": "Some of these results are doubtful; see the notes after them.", "values": {"electron_mass_mₑ": 4.0, "electron_masses_by_direction_mₑ": {"along b": 2.5, "at 2° from c": 3.3, "at 2° from the normal to the bc plane": 18}, "electron_mass_within_layers_mₑ": 2.9, "electron_density_of_states_mass_mₑ": 3.5, "effective_density_of_conduction_states_at_300_K_per_cm3": 1.7e+20, "conduction_bottom_at": "Γ", "distance_to_the_next_conduction_band_eV": 0.06, "hole_mass_mₑ": 13, "hole_masses_by_direction_mₑ": {"along c": 8.2, "along b": 14, "normal to the bc plane": 34}, "hole_mass_within_layers_mₑ": 10, "hole_density_of_states_mass_mₑ": 11, "effective_density_of_valence_states_at_300_K_per_cm3": 9.6e+20, "valence_top_at": "Γ", "distance_to_the_next_valence_band_eV": 0.0}, "structure": {"cell": {"a": 10.876, "b": 6.098, "c": 9.567, "beta": 93.06}, "sites": [["Y", "4e", 0.2375, 0.178, 0.2105], ["N", "4e", 0.0075, 0.1123, 0.6715], ["N", "4e", 0.2894, 0.7288, 0.195], ["N", "4e", 0.3847, 0.2149, 0.9691], ["O", "4e", 0.0474, 0.2375, 0.5804], ["O", "4e", 0.0779, 0.07, 0.777], ["O", "4e", 0.0975, 0.5349, 0.8425], ["O", "4e", 0.2219, 0.6795, 0.6015], ["O", "4e", 0.2658, 0.2307, 0.9556], ["O", "4e", 0.3147, 0.5309, 0.1876], ["O", "4e", 0.3323, 0.6575, 0.7947], ["O", "4e", 0.4285, 0.1543, 0.085], ["O", "4e", 0.4445, 0.2385, 0.3687]], "relaxed_in": "r²SCAN+rVV10", "starting_structure": "a calculated one from the Materials Project"}, "ground_state": {"method": "r²SCAN+rVV10", "program": "dft", "energy_above_hull_meV_per_atom": 0, "magnetic_order": "none"}, "notes_on_the_results": {"on_the_method": {"known_error": "We have no test on bands as narrow as its electrons' and holes', whose masses depend strongly on the functional, and whose real carriers often hop as small polarons."}}, "run_times": {"this_property": ["r²SCAN+rVV10 single point with band energies, 5 runs (52 atoms, 18 k-points): from 18 s (bands at 30 k-points) to 78 s (bands at 320 k-points) on 16 vCPUs (AMD EPYC), summing to 4.2 min.", "BoltzTraP2, band interpolation and Boltzmann transport (52 atoms, 17 bands, 276 irreducible k-points): 5 s on 4 vCPUs (AMD EPYC).", "Together these used 67 vCPU-minutes."]}}